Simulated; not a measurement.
{"formula": "CuC7H3O4N·2H2O", "space_group": "C2/c", "property": "a calculation that gave no result", "of": {"calculation": "magnetocrystalline anisotropy", "settings": {"functional": "r2SCAN", "self-consistent": false}}, "method": {"name": "magnetocrystalline anisotropy, for the crystal as relaxed in r²SCAN+rVV10", "program": "dft"}, "notes": ["The remaining notes are on the crystal's structure and ground state.", "r²SCAN binds monovalent Cu in oxides too weakly against divalent Cu and the metal, by about 0.1 eV for each Cu atom in our test against measurement. So it makes Cu₂O unstable against CuO and Cu, though the real one is stable.", "Without a U, the gap in r²SCAN+rVV10 of a compound with moments on an open d shell can be several times too narrow.", "r²SCAN+rVV10 can choose the wrong magnetic order, or give one to a crystal that really has none."], "caution": "The crystal's structure or ground state is in some doubt; see the notes after the results.", "structure": {"cell": {"a": 10.082, "b": 11.804, "c": 6.843, "beta": 105.83}, "sites": [["N", "4e", 0, 0.1606, 0.25], ["H", "4e", 0, 0.8343, 0.25], ["H", "8f", -0.0773, 0.4056, 0.8874], ["H", "8f", 0.1096, 0.2746, 0.6004], ["H", "8f", 0.1959, 0.1532, 0.2147], ["Cu", "4e", 0, 0.3376, 0.25], ["C", "4e", 0, 0.926, 0.25], ["C", "8f", 0.1108, 0.1028, 0.2336], ["C", "8f", 0.1167, 0.0148, 0.7389], ["C", "8f", 0.2438, 0.0778, 0.7297], ["O", "8f", 0.0406, 0.3342, 0.5428], ["O", "8f", 0.1444, 0.4761, 0.2484], ["O", "8f", 0.2345, 0.1825, 0.7005]], "relaxed_in": "r²SCAN+rVV10", "starting_structure": "a measured one from the Crystallography Open Database"}, "ground_state": {"method": "r²SCAN+rVV10", "program": "dft", "energy_above_hull_meV_per_atom": 157, "magnetic_order": "ferromagnetic", "kind_of_order_is_decided_in_this_method": false}, "notes_on_the_results": {"notes": ["The anisotropy is not settled, since second variation couldn't be solved, and self-consistent runs alone aren't made for an order of so low a symmetry. The finest k-mesh has 24 points, with a smearing of 0.05 eV.", "The remaining notes are on the crystal's structure and ground state.", "Its volume ends 10% smaller than in the measured structure from which it began. The calculation leaves out thermal and zero-point expansion.", "The magnetic order is undecided, since the lowest states are too close to rank with confidence.", "The gap depends on the order: in r²SCAN+rVV10 and on the same k-points, another state, with opposed spins and no net moment, has a gap that is 0.14 eV wider."]}, "run_times": {"this_calculation": ["r²SCAN single point with force-theorem magnetic anisotropy, stopped by an error (44 atoms, 24 k-points, spin-polarised): 74 s on 16 vCPUs (Intel Xeon).", "r²SCAN single point (44 atoms, 24 k-points, spin-polarised): 23 s on 16 vCPUs (AMD EPYC).", "pymatgen, Ewald sums of magnetic dipoles: 1 s on 4 vCPUs (AMD EPYC).", "Together these used 26 vCPU-minutes."]}}